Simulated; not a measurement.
{"fragment": "H", "formula": "H", "covered_by": "(EtCp)*, 5 in the cell, or 3.4 a nm²", "abbreviations": {"EtCp": "ethylcyclopentadienyl, C7H9"}, "face": "CoSi₂(111)", "about": "Part of a network of reactions for the thermal atomic layer deposition of CoSi2 on itself. The slab was cut from the crystal at rev-vdW-DF2's lattice (a = 5.349 Å), and is 10.7 Å thick, with its lowest 50% of atoms held and Si outermost. In rev-vdW-DF2 it had the lowest surface energy of 18 endings of 9 low-index faces that aren't polar, each in its smallest cell, at chemical potentials midway between those of the film's equilibria with its two neighbouring solids. In rev-vdW-DF2's tests of this slab with Cl, CO and an adatom, a finer k-mesh than the energies' moved an energy of adsorption by up to 0.02 eV (1.6%), a wider cell (where the site was the same) by 0.01 eV (1.2%), and more held layers by 0.09 eV (7.5%), where the percentages are of those energies' mean size.", "method": "Plane-wave PAW DFT in our DFT code. rev-vdW-DF2 made the structures and vibrations, from starts that learned potentials proposed, and r²SCAN+rVV10, optB88-vdW and RPBE are single points on those structures. optB88-vdW is close kin to rev-vdW-DF2, so their agreement shows little. RPBE has no dispersion, so it binds large fragments too weakly, to the slab and to each other. A star marks what is adsorbed. Energies are electronic, with no zero-point energy unless they say so. PET-MAD ran with D3 dispersion. The slab is Co48Si96, with its lowest 72 atoms held, in a cell of 1.49 nm² by 30 Å, with a dipole correction. Its k-mesh is 2×2 shifted for structures and 3×3 shifted for energies, which are extrapolated from a Gaussian smearing of 0.2 eV. Each energy had a search for lower electronic states. rev-vdW-DF2's also tested for a magnet, and the other methods have spin only where it found one. In a bond or a structure the slab's atoms are marked (s) and the layer's (l), and z is from the slab's highest atom under the layer alone. Atoms count as bonded within 1.22 times the sum of their covalent radii plus 0.1 Å, and hollows of different stacking aren't told apart. Wavenumbers are with the slab held still, so by the reduced mass the stretch of a bond to one of its atoms is too low, by up to about half where that atom is much the lighter. The layer is held still too, so the stretch of a heavy atom's bond to one of its light atoms can be several times too low. The layer's copies are spectators, and whatever the equation names is added to them. Every structure has that same count, which stay whole on the slab but are arranged anew, and its energy is taken against the layer alone, as its own search arranged it, which needn't be the lowest way. What is added can squeeze the spectators into the rest of a small cell, which can cost more than on a wide face at this coverage. Only a metal atom that is added, bare or in a complex, may bond to spectators, and not if one of its ligands is their like. Any other bond to one counts as another species, and so as another step. Whether such a layer would form, or last at a process's temperature, isn't tested here.", "the_layer_alone_in_rev-vdW-DF2": {"copies_by_their_bonds": {"C to 1 Co and 1 Si (×2); C to 1 Si": 1, "C to 1 Co and 1 Si; C to 1 Si (×2)": 1, "C to 1 Co; C to 1 Co and 1 Si; C to 1 Si": 1, "C to 1 Co; C to 1 Si (×2)": 1, "C to 1 Si": 1}}, "known_errors": ["Against 9 binding energies of H, O and small molecules on Ru, Rh and Ir, derived from measurements, the mean absolute error was 0.33 eV (29% of the mean size) in rev-vdW-DF2, 0.49 (43%) in r²SCAN+rVV10, 0.33 (29%) in optB88-vdW and 0.29 (25%) in RPBE. In rev-vdW-DF2, all of them were too strong. RPBE's error is mostly that of NH₃ and two alkanes, which it binds too weakly or not at all. In rev-vdW-DF2, 7 differences between them of over 0.2 eV (0.61 on average) were 25% off, and 100% had the right sign. So rev-vdW-DF2 missed our pass mark (0.2 eV and 25%, with differences under 50% off and 85% right in sign). Trends between faces are barely tested. No measured case had a halogen, a precursor or a large ligand, or was on Mo or a compound.", "That check is of clean faces. Among spectators only two values were checked, water's binding among O on Ru and CO's barrier to burning among O on Rh (with 0.44 of a layer, against the measured 0.5), and the mean absolute error was 0.18 eV (20% of the mean size) in rev-vdW-DF2, 0.33 (37%) in r²SCAN+rVV10, 0.18 (21%) in optB88-vdW and 0.27 (30%) in RPBE. These are too few for a pass.", "A lower arrangement may exist. A fragment that is no step's reactant has seldom had such a start.", "Of 161 random states and tops on covered faces, a search twice as long from another seed found one lower by over 0.1 eV for 29 (18%), by 1.12 eV at most, and only a higher one for 25. It found one for 1 of the 2 that had none.", "In 14 random cases with no spin in the narrower cells, VASP's r²SCAN+rVV10 gave the saddles' heights over their two ends within 0.008 eV of this program's on average (1.0% of their mean size), and 0.04 eV at worst."], "search": "The learned potential PET-MAD relaxed 68 starts, and then 32 changes to the lowest. Some were set aside, as a spectator broke up (8 starts); it bonded to a spectator (5 starts); a spectator rose out of contact with the slab (1 start); two spectators came within bonding distance (1 start). Another learned potential relaxed the lowest again. DFT relaxed 4 of the proposed structures.", "reaction": "0.5 H2(g) → H*", "its_energy_eV": {"covered": {"rev-vdW-DF2": -0.51, "r²SCAN+rVV10": -0.69, "optB88-vdW": -0.46, "RPBE": -0.37, "range": "0.32 eV, 63% of their mean size (0.23 eV without RPBE)", "signs": "agree"}, "clean": {"rev-vdW-DF2": -0.35, "r²SCAN+rVV10": -0.5, "optB88-vdW": -0.31, "RPBE": -0.27}}, "rise_from_the_clean_face_eV": {"rev-vdW-DF2": -0.15, "r²SCAN+rVV10": -0.18, "optB88-vdW": -0.15, "RPBE": -0.1, "range": "0.08 eV, 55% of their mean size (0.03 eV without RPBE)", "signs": "agree"}, "in_rev-vdW-DF2": {"bonded": "H to 1 Co and 1 Si", "bonded_on_the_clean_face": "H to 1 Co and 1 Si", "bonds_to_the_slab_Å": {"H1–Co(s)": [1.55], "H1–Si(s)": [1.81]}, "bader_charge_e": -0.36, "work_function_eV": {"the_layer_alone": 3.71, "with_it": 3.69}, "wavenumbers_cm-1": "575 740 1732", "to_the_nearest_spectators_Å": ["H1–H(l) 2.31", "H1–H(l) 2.45", "H1–C(l) 2.87"], "structure_Å": "H1 0.00 0.00 0.71; Co(s) 0.55 0.15 -0.74; Si(s) -1.65 0.16 0.00; H(l) -0.01 2.06 1.77; H(l) 0.76 -1.71 2.29; C(l) -2.56 0.88 1.65"}, "notes": ["Some of the clean face's values are from a cell of another width."], "run_times": ["a search for a fragment's layers with the learned potential PET-MAD (272 atoms): 11,290 s on 16 vCPUs (AMD EPYC).", "anneals by molecular dynamics, and relaxations with a learned potential, and not DFT (224 atoms): 123 s on one shared H100.", "relaxations with a learned potential, and not DFT, 2 runs (224 to 225 atoms): 2 to 3 s each on one shared H100.", "rev-vdW-DF2 relaxation of a slab in our DFT code, 9 runs (224 to 225 atoms): 333 to 843 s each on 16 vCPUs (AMD EPYC, Intel Xeon).", "rev-vdW-DF2 single point on a slab in our DFT code, with a search for lower electronic states, 3 runs (224 to 225 atoms): 294 to 541 s each on 32 vCPUs (AMD EPYC, Intel Xeon).", "a search for a fragment's poses with the learned potential PET-MAD (145 atoms): 85 s on 16 vCPUs (AMD EPYC).", "a search for a fragment's poses among spectators with the learned potential PET-MAD (225 atoms): 1,057 s on 16 vCPUs (Intel Xeon).", "r²SCAN+rVV10 single point on a slab in our DFT code, with a search for lower electronic states, 2 runs (224 to 225 atoms): 225 to 232 s each on 32 vCPUs (AMD EPYC).", "optB88-vdW single point on a slab in our DFT code, with a search for lower electronic states, 2 runs (224 to 225 atoms): 68 to 71 s each on 32 vCPUs (AMD EPYC).", "RPBE single point on a slab in our DFT code, with a search for lower electronic states, 2 runs (224 to 225 atoms): 40 to 45 s each on 32 vCPUs (AMD EPYC).", "rev-vdW-DF2 single point on a slab in our DFT code, with a search for lower electronic states (224 atoms): 77 s on 16 vCPUs (Intel Xeon).", "rev-vdW-DF2 force constants of an adsorbate by finite differences in our DFT code (225 atoms): 183 s on 16 vCPUs (AMD EPYC)."]}